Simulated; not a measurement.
{"material": "Al₀.₉₃₇₅Ga₀.₀₆₂₅N/Al₀.₃₇₅Ga₀.₆₂₅N on GaN(0001)", "family": "junctions of wurtzite nitrides and oxides", "design": {"substrate": "GaN", "face": "0001", "first": "Al0.9375Ga0.0625N", "second": "Al0.375Ga0.625N"}, "junction": "Al₀.₉₃₇₅Ga₀.₀₆₂₅N/Al₀.₃₇₅Ga₀.₆₂₅N on GaN(0001)", "substrate": "GaN", "face": "0001", "method": "VASP. Each layer is strained to the substrate's lattice and relaxed in r²SCAN+rVV10. Its band edges are HSE06's, plus the shift that spin–orbit coupling gives the valence edge in r²SCAN. A superlattice of the two, relaxed in r²SCAN, lines them up. An alloy's conduction edge is the centre of its lowest unfolded valley.", "check_against_measurements": {"summary": "Against ten measured wurtzite junctions, all with GaN or ZnO as one side, changes in the barrier for holes were worse than predicting none. That comes from ScAlN on GaN, which missed a second-hand value (Jin et al., 2020, as quoted by Lonergan et al., 2026) by 0.79 eV. Our DFT code gives the same barrier within 0.01, and the cause is unchecked. Scandium was left out of these rules after that was seen. The other nine missed by 0.07 on average, where their measured barriers average only 0.11 and none is over 0.25, so they miss the bar too. Of four barriers for electrons, two came out at about half the measured value, and one at over twice it. Larger barriers are unchecked, and the gaps weren't scored.", "properties": {"barrier for electrons": {"bar": "missed, with only four measured junctions against the six needed, which were 0.18 eV off on barriers that average 0.33", "least_change_taken_as_resolved": "0.35 eV"}, "barrier for holes": {"bar": "missed, with an error in a change of 0.25 eV, or 0.09 without one junction with scandium, where predicting no change has 0.17 and the bar is half of that", "least_change_taken_as_resolved": "0.35 eV"}}, "failed": {"barrier for holes, counting one junction with scandium, which was then left out of the family": "an error in a change of 0.25 eV, against a bar of 0.09 and 0.17 for predicting no change"}}, "limits": "The atoms are at rest and the interfaces abrupt. Each layer is taken as coherent and uniform, whether or not it could be grown so. This method's gaps are mostly too small, by up to about 0.3 eV in cubic III–V compounds, 0.5 in cubic II–VI ones and 0.9 in ZnO, so it can close a narrow gap that is really open. On this polar face the layers' polarisation gives them fields. The barriers are the steps at the interfaces, without those. An alloy's small cell can split its top valence bands without any strain, which lifts its valence edge. The small cell also mixes the valleys, so the conduction edge can lie 0.3 eV above the cell's lowest level, and is then uncertain by about 0.1. The line-up is the mean over two cuts of the alloy's cell, of which the first is shown.", "definition": "A barrier is the step in energy that a carrier meets in passing from the first layer into the second, as the mean of the superlattice's two interfaces. For electrons it is the second layer's conduction edge less the first's, and for holes the first layer's valence edge less the second's.", "barriers_eV": {"HSE06": {"electrons": -0.808, "holes": -0.24}, "HSE06 with spin–orbit coupling": {"electrons": -0.808, "holes": -0.241}}, "alignment_as_calculated": "of type I, with both carriers in the second layer, though its smaller barrier is near enough to zero for the method's error to change the type", "fields_along_0001_in_the_superlattices_layers_MV_per_cm": [4.4, -3.8], "first_layer": {"material": "Al0.9375Ga0.0625N", "cell": "one special quasirandom structure of 32 atoms", "unstrained_a_by_Vegards_law_A": 3.107, "mean_strain_in_plane_percent": 2.41, "strain_along_growth_axis_percent": -1.36, "mean_tensile_stress_in_plane_GPa": 10.8, "mean_bond_lengths_A": {"Al–N": 1.912, "Ga–N": 1.963}, "band_gap_eV": {"HSE06": 4.93, "HSE06 with spin–orbit coupling": 4.93}, "HSE06_valleys_above_conduction_edge_eV": {"Γ": [0.0], "U": [1.12, 1.12, 1.12], "K": [1.41], "M": [1.65, 1.65, 1.65]}, "r2SCAN_splitting_of_top_two_valence_bands_by_strain_and_the_cells_low_symmetry_eV": 0.452, "structure_before_relaxing": {"cell_A": [[6.364, 0.0, 0.0], [-3.182, 5.511, 0.0], [0.0, 0.0, 9.824]], "symbols": ["Al", "N", "Al", "N", "Al", "N", "Al", "N", "Al", "N", "Al", "N", "Al", "N", "Al", "N", "Al", "N", "Al", "N", "Al", "N", "Al", "N", "Al", "N", "Al", "N", "Al", "N", "Ga", "N"], "positions_A": [[0.0, 1.837, 1.228], [0.0, 1.837, 3.07], [1.591, 0.919, 3.684], [1.591, 0.919, 0.614], [0.0, 1.837, 6.14], [0.0, 1.837, 7.982], [1.591, 0.919, 8.596], [1.591, 0.919, 5.526], [-1.591, 4.593, 1.228], [-1.591, 4.593, 3.07], [0.0, 3.674, 3.684], [0.0, 3.674, 0.614], [-1.591, 4.593, 6.14], [-1.591, 4.593, 7.982], [0.0, 3.674, 8.596], [0.0, 3.674, 5.526], [3.182, 1.837, 1.228], [3.182, 1.837, 3.07], [4.773, 0.919, 3.684], [4.773, 0.919, 0.614], [3.182, 1.837, 6.14], [3.182, 1.837, 7.982], [4.773, 0.919, 8.596], [4.773, 0.919, 5.526], [1.591, 4.593, 1.228], [1.591, 4.593, 3.07], [3.182, 3.674, 3.684], [3.182, 3.674, 0.614], [1.591, 4.593, 6.14], [1.591, 4.593, 7.982], [3.182, 3.674, 8.596], [3.182, 3.674, 5.526]]}, "structure_after_relaxing": {"cell_A": [[6.364, 0.0, 0.0], [-3.182, 5.511, 0.0], [0.0, 0.0, 9.831]], "symbols": ["Al", "N", "Al", "N", "Al", "N", "Al", "N", "Al", "N", "Al", "N", "Al", "N", "Al", "N", "Al", "N", "Al", "N", "Al", "N", "Al", "N", "Al", "N", "Al", "N", "Al", "N", "Ga", "N"], "positions_A": [[0.0, 1.837, 1.197], [0.0, 1.837, 3.101], [1.589, 0.92, 3.656], [1.591, 0.918, 0.647], [0.0, 1.837, 6.111], [0.0, 1.837, 8.022], [1.591, 0.919, 8.57], [1.588, 0.92, 5.556], [-1.586, 4.596, 1.208], [-1.588, 4.595, 3.11], [0.0, 3.672, 3.656], [0.0, 3.675, 0.647], [-1.589, 4.594, 6.1], [-1.556, 4.613, 8.0], [-0.0, 3.674, 8.57], [0.0, 3.671, 5.556], [3.182, 1.831, 1.208], [3.182, 1.833, 3.11], [4.775, 0.92, 3.656], [4.773, 0.918, 0.647], [3.182, 1.835, 6.1], [3.182, 1.796, 8.0], [4.773, 0.919, 8.57], [4.776, 0.92, 5.556], [1.586, 4.596, 1.208], [1.588, 4.595, 3.11], [3.182, 3.674, 3.651], [3.182, 3.674, 0.704], [1.589, 4.594, 6.1], [1.556, 4.613, 8.0], [3.182, 3.674, 8.572], [3.182, 3.674, 5.557]]}}, "second_layer": {"material": "Al0.375Ga0.625N", "cell": "one special quasirandom structure of 32 atoms", "unstrained_a_by_Vegards_law_A": 3.152, "mean_strain_in_plane_percent": 0.95, "strain_along_growth_axis_percent": -0.32, "mean_tensile_stress_in_plane_GPa": 4.6, "mean_bond_lengths_A": {"Al–N": 1.905, "Ga–N": 1.954}, "band_gap_eV": {"HSE06": 3.881, "HSE06 with spin–orbit coupling": 3.881}, "HSE06_valleys_above_conduction_edge_eV": {"Γ": [0.0], "U": [1.75, 1.75, 1.75], "K": [2.44], "M": [2.48, 2.48, 2.48]}, "r2SCAN_splitting_of_top_two_valence_bands_by_strain_and_the_cells_low_symmetry_eV": 0.099, "structure_before_relaxing": {"cell_A": [[6.364, 0.0, 0.0], [-3.182, 5.511, 0.0], [0.0, 0.0, 10.146]], "symbols": ["Al", "N", "Ga", "N", "Ga", "N", "Al", "N", "Ga", "N", "Al", "N", "Ga", "N", "Ga", "N", "Ga", "N", "Ga", "N", "Ga", "N", "Al", "N", "Ga", "N", "Ga", "N", "Al", "N", "Al", "N"], "positions_A": [[0.0, 1.837, 1.268], [0.0, 1.837, 3.171], [1.591, 0.919, 3.805], [1.591, 0.919, 0.634], [0.0, 1.837, 6.341], [0.0, 1.837, 8.244], [1.591, 0.919, 8.878], [1.591, 0.919, 5.707], [-1.591, 4.593, 1.268], [-1.591, 4.593, 3.171], [0.0, 3.674, 3.805], [0.0, 3.674, 0.634], [-1.591, 4.593, 6.341], [-1.591, 4.593, 8.244], [0.0, 3.674, 8.878], [0.0, 3.674, 5.707], [3.182, 1.837, 1.268], [3.182, 1.837, 3.171], [4.773, 0.919, 3.805], [4.773, 0.919, 0.634], [3.182, 1.837, 6.341], [3.182, 1.837, 8.244], [4.773, 0.919, 8.878], [4.773, 0.919, 5.707], [1.591, 4.593, 1.268], [1.591, 4.593, 3.171], [3.182, 3.674, 3.805], [3.182, 3.674, 0.634], [1.591, 4.593, 6.341], [1.591, 4.593, 8.244], [3.182, 3.674, 8.878], [3.182, 3.674, 5.707]]}, "structure_after_relaxing": {"cell_A": [[6.364, 0.0, 0.0], [-3.182, 5.511, 0.0], [0.0, 0.0, 10.171]], "symbols": ["Al", "N", "Ga", "N", "Ga", "N", "Al", "N", "Ga", "N", "Al", "N", "Ga", "N", "Ga", "N", "Ga", "N", "Ga", "N", "Ga", "N", "Al", "N", "Ga", "N", "Ga", "N", "Al", "N", "Al", "N"], "positions_A": [[-0.002, 1.834, 1.246], [-0.004, 1.877, 3.152], [1.586, 0.923, 3.79], [1.552, 0.937, 0.621], [-0.001, 1.841, 6.356], [0.001, 1.798, 8.308], [1.588, 0.919, 8.894], [1.592, 0.921, 5.737], [-1.595, 4.593, 1.25], [-1.559, 4.571, 3.209], [0.002, 3.669, 3.798], [0.002, 3.635, 0.662], [-1.585, 4.591, 6.354], [-1.621, 4.614, 8.312], [0.005, 3.674, 8.888], [0.036, 3.692, 5.708], [3.184, 1.838, 1.224], [3.185, 1.839, 3.176], [4.777, 0.92, 3.801], [4.812, 0.934, 0.611], [3.184, 1.835, 6.376], [3.182, 1.834, 8.344], [4.777, 0.913, 8.883], [4.772, 0.88, 5.758], [1.593, 4.595, 1.251], [1.557, 4.574, 3.203], [3.179, 3.675, 3.812], [3.179, 3.68, 0.59], [1.587, 4.592, 6.354], [1.622, 4.614, 8.257], [3.177, 3.679, 8.87], [3.148, 3.691, 5.768]]}}, "superlattice_before_relaxing": {"cell_A": [[6.364, 0.0, 0.0], [-3.182, 5.511, 0.0], [0.0, 0.0, 30.002]], "symbols": ["Al", "N", "Al", "N", "Al", "N", "Al", "N", "Al", "N", "Al", "N", "Al", "N", "Al", "N", "Al", "N", "Al", "N", "Al", "N", "Al", "N", "Al", "N", "Al", "N", "Al", "N", "Ga", "N", "Al", "N", "Al", "N", "Al", "N", "Al", "N", "Al", "N", "Al", "N", "Al", "N", "Al", "N", "Al", "N", "Ga", "N", "Ga", "N", "Al", "N", "Ga", "N", "Al", "N", "Ga", "N", "Ga", "N", "Ga", "N", "Ga", "N", "Ga", "N", "Al", "N", "Ga", "N", "Ga", "N", "Al", "N", "Al", "N", "Al", "N", "Ga", "N", "Ga", "N", "Al", "N", "Ga", "N", "Ga", "N", "Ga", "N", "Ga", "N"], "positions_A": [[0.0, 1.837, 1.197], [0.0, 1.837, 3.101], [1.589, 0.92, 3.656], [1.591, 0.918, 0.647], [0.0, 1.837, 6.111], [0.0, 1.837, 8.022], [1.591, 0.919, 8.57], [1.588, 0.92, 5.556], [-1.586, 4.596, 1.208], [-1.588, 4.595, 3.11], [0.0, 3.672, 3.656], [0.0, 3.675, 0.647], [-1.589, 4.594, 6.1], [-1.556, 4.613, 8.0], [0.0, 3.674, 8.57], [0.0, 3.671, 5.556], [3.182, 1.831, 1.208], [3.182, 1.833, 3.11], [4.775, 0.92, 3.656], [4.773, 0.918, 0.647], [3.182, 1.835, 6.1], [3.182, 1.796, 8.0], [4.773, 0.919, 8.57], [4.776, 0.92, 5.556], [1.586, 4.596, 1.208], [1.588, 4.595, 3.11], [3.182, 3.674, 3.651], [3.182, 3.674, 0.704], [1.589, 4.594, 6.1], [1.556, 4.613, 8.0], [3.182, 3.674, 8.572], [3.182, 3.674, 5.557], [0.0, 1.837, 11.028], [0.0, 1.837, 12.932], [1.589, 0.92, 13.486], [1.591, 0.918, 10.478], [-1.586, 4.596, 11.039], [-1.588, 4.595, 12.941], [0.0, 3.672, 13.486], [0.0, 3.675, 10.478], [3.182, 1.831, 11.039], [3.182, 1.833, 12.941], [4.775, 0.92, 13.486], [4.773, 0.918, 10.478], [1.586, 4.596, 11.039], [1.588, 4.595, 12.941], [3.182, 3.674, 13.481], [3.182, 3.674, 10.535], [-0.002, 1.834, 15.992], [-0.004, 1.877, 17.898], [1.586, 0.923, 18.536], [1.552, 0.937, 15.367], [-0.001, 1.841, 21.102], [0.001, 1.798, 23.054], [1.588, 0.919, 23.64], [1.592, 0.921, 20.483], [-1.595, 4.593, 15.996], [-1.559, 4.571, 17.955], [0.002, 3.669, 18.544], [0.002, 3.635, 15.408], [-1.585, 4.591, 21.1], [-1.621, 4.614, 23.058], [0.005, 3.674, 23.634], [0.036, 3.692, 20.454], [3.184, 1.838, 15.97], [3.185, 1.839, 17.922], [4.777, 0.92, 18.547], [4.812, 0.934, 15.357], [3.184, 1.835, 21.122], [3.182, 1.834, 23.089], [4.777, 0.913, 23.629], [4.772, 0.88, 20.504], [1.593, 4.595, 15.997], [1.557, 4.574, 17.949], [3.179, 3.675, 18.558], [3.179, 3.68, 15.336], [1.587, 4.592, 21.1], [1.622, 4.614, 23.003], [3.177, 3.679, 23.616], [3.148, 3.691, 20.514], [-0.002, 1.834, 26.163], [-0.004, 1.877, 28.069], [1.586, 0.923, 28.707], [1.552, 0.937, 25.538], [-1.595, 4.593, 26.166], [-1.559, 4.571, 28.126], [0.002, 3.669, 28.715], [0.002, 3.635, 25.579], [3.184, 1.838, 26.141], [3.185, 1.839, 28.093], [4.777, 0.92, 28.718], [4.812, 0.934, 25.528], [1.593, 4.595, 26.168], [1.557, 4.574, 28.12], [3.179, 3.675, 28.729], [3.179, 3.68, 25.507]]}, "superlattice_after_relaxing": {"cell_A": [[6.364, 0.0, 0.0], [-3.182, 5.511, 0.0], [0.0, 0.0, 30.002]], "symbols": ["Al", "N", "Al", "N", "Al", "N", "Al", "N", "Al", "N", "Al", "N", "Al", "N", "Al", "N", "Al", "N", "Al", "N", "Al", "N", "Al", "N", "Al", "N", "Al", "N", "Al", "N", "Ga", "N", "Al", "N", "Al", "N", "Al", "N", "Al", "N", "Al", "N", "Al", "N", "Al", "N", "Al", "N", "Al", "N", "Ga", "N", "Ga", "N", "Al", "N", "Ga", "N", "Al", "N", "Ga", "N", "Ga", "N", "Ga", "N", "Ga", "N", "Ga", "N", "Al", "N", "Ga", "N", "Ga", "N", "Al", "N", "Al", "N", "Al", "N", "Ga", "N", "Ga", "N", "Al", "N", "Ga", "N", "Ga", "N", "Ga", "N", "Ga", "N"], "positions_A": [[-0.001, 1.843, 1.206], [-0.0, 1.84, 3.097], [1.589, 0.918, 3.654], [1.589, 0.921, 0.669], [-0.0, 1.836, 6.112], [-0.0, 1.836, 8.013], [1.591, 0.918, 8.572], [1.588, 0.918, 5.546], [-1.586, 4.589, 1.2], [-1.588, 4.591, 3.096], [-0.001, 3.673, 3.66], [-0.001, 3.67, 0.609], [-1.589, 4.594, 6.104], [-1.556, 4.613, 7.994], [-0.0, 3.673, 8.571], [-0.0, 3.671, 5.55], [3.181, 1.837, 1.215], [3.181, 1.836, 3.105], [4.774, 0.918, 3.654], [4.774, 0.921, 0.669], [3.182, 1.834, 6.1], [3.182, 1.796, 7.992], [4.773, 0.918, 8.572], [4.776, 0.918, 5.546], [1.584, 4.589, 1.2], [1.587, 4.591, 3.096], [3.182, 3.675, 3.655], [3.181, 3.672, 0.676], [1.589, 4.594, 6.104], [1.556, 4.613, 7.994], [3.182, 3.673, 8.578], [3.182, 3.675, 5.551], [0.0, 1.836, 11.027], [0.001, 1.836, 12.92], [1.586, 0.919, 13.495], [1.592, 0.918, 10.469], [-1.584, 4.597, 11.042], [-1.585, 4.596, 12.934], [-0.0, 3.669, 13.487], [-0.0, 3.674, 10.469], [3.182, 1.828, 11.045], [3.182, 1.83, 12.939], [4.778, 0.92, 13.494], [4.772, 0.918, 10.469], [1.584, 4.597, 11.042], [1.585, 4.596, 12.934], [3.182, 3.675, 13.475], [3.182, 3.673, 10.533], [-0.001, 1.841, 16.001], [-0.002, 1.881, 17.912], [1.585, 0.922, 18.54], [1.553, 0.937, 15.394], [-0.001, 1.841, 21.104], [0.001, 1.799, 23.062], [1.588, 0.921, 23.635], [1.592, 0.921, 20.494], [-1.587, 4.589, 15.998], [-1.555, 4.57, 17.966], [0.003, 3.67, 18.553], [-0.0, 3.631, 15.382], [-1.585, 4.591, 21.102], [-1.621, 4.615, 23.067], [0.006, 3.676, 23.628], [0.037, 3.692, 20.467], [3.184, 1.837, 15.989], [3.185, 1.839, 17.943], [4.779, 0.918, 18.549], [4.812, 0.938, 15.391], [3.184, 1.836, 21.118], [3.182, 1.835, 23.094], [4.776, 0.915, 23.624], [4.774, 0.88, 20.514], [1.587, 4.59, 15.995], [1.555, 4.572, 17.958], [3.179, 3.677, 18.558], [3.183, 3.677, 15.366], [1.588, 4.592, 21.102], [1.622, 4.615, 23.01], [3.177, 3.679, 23.613], [3.148, 3.693, 20.523], [-0.001, 1.835, 26.153], [-0.001, 1.877, 28.063], [1.584, 0.923, 28.705], [1.552, 0.939, 25.536], [-1.594, 4.597, 26.155], [-1.559, 4.575, 28.121], [-0.001, 3.668, 28.699], [0.002, 3.637, 25.582], [3.182, 1.838, 26.131], [3.182, 1.838, 28.09], [4.778, 0.924, 28.708], [4.811, 0.936, 25.53], [1.593, 4.597, 26.161], [1.558, 4.575, 28.123], [3.182, 3.675, 28.715], [3.178, 3.681, 25.51]]}, "run_times": ["r²SCAN+rVV10 relaxation of a strained layer in VASP, 2 runs (32 atoms): 912 to 1,183 s each on 16 vCPUs (AMD EPYC).", "r²SCAN and HSE06 levels of a strained layer in VASP, 2 runs (32 atoms): 919 to 1,514 s each on 16 vCPUs (AMD EPYC, Intel Xeon).", "r²SCAN levels of a strained layer, without and with spin–orbit coupling, in VASP, 2 runs (32 atoms): 370 to 858 s each on 16 vCPUs (AMD EPYC, Intel Xeon).", "r²SCAN relaxation of the superlattice in VASP, 2 runs (96 atoms): 655 to 681 s each on 60 vCPUs (Intel Xeon)."]}